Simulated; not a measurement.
{"formula": "Cd0.938Pd0.062Se", "space_group": "P6_3mc", "property": "random alloy", "of": {"alloy": "Cd1-xPdxSe", "x": 0.062}, "method": {"name": "r²SCAN+rVV10 on a special quasirandom cell of 64 atoms, at 0 K and without the entropy of mixing; the gap is HSE06's without spin–orbit coupling, from that cell's highest filled level to its lowest empty one", "program": "The DFT code, and icet 4.0 for the arrangement", "known_error": "In our one test on a magnet of a 4d or 5d metal HSE06's gap was about 2 eV wider than the measured one, and in 44 magnetic insulators of 3d metals it missed by 0.7 eV on average."}, "notes": ["The gap is that of one small arrangement, whose outermost levels may lie on a few atoms, so it can differ in a larger cell.", "In our tests two codes' mixing energies differed by up to 1.3 meV per atom, which here would be 0.04 eV in the interaction parameter.", "Without a U, r²SCAN's gap in a compound with moments on an open d shell can be several times too narrow, or missing.", "HSE06 can hold up the moments of an open d shell, and open a false gap in a compound that is really a metal, or make a real gap far too wide.", "The cell holds only 2 Pd atoms, so it is a rough stand-in for a random alloy.", "The distances are means over each shared site's 4 nearest atoms."], "caution": "Some of these results are doubtful; see the notes after them.", "values": {"band_gap_eV": 0.8, "mixing_energy_meV_per_atom": 29.1, "interaction_parameter_eV_per_shared_site": 0.994, "formation_energy_eV_per_atom": -0.657, "net_spin_moment_μB_per_atom": 0.03, "mean_sizes_of_spin_moments_in_atomic_spheres_μB": {"Pd": 0.42}, "density_g_per_cm3": 5.7, "volume_Å3_per_atom": 27.81, "volume_above_vegards_law_percent": -0.5, "mean_nearest_neighbour_distances_Å": {"Cd–Se": 2.64, "Pd–Se": 2.53}}, "structure": {"cell": {"a": 4.269, "c": 7.052}, "sites": [[{"Cd": 0.938, "Pd": 0.062}, "2b", "1/3", "2/3", 0], ["Se", "2b", "1/3", "2/3", 0.3725]], "relaxed_in": "r²SCAN+rVV10", "starting_structure": "one between the relaxed CdSe and PdSe, both begun in the structure of CdSe, which is a measured one from the Crystallography Open Database"}, "ground_state": {"method": "r²SCAN+rVV10", "program": "dft", "energy_above_hull_meV_per_atom": 48}, "notes_on_the_results": {"notes": ["PdSe keeps this space group, but differs much from CdSe in its atoms' places or its cell's shape, and the mixing energy and Vegard's law are taken from that form.", "By a learned potential, PdSe would distort in this structure and gain 72 meV per atom. Its energy and volume leave that out, while the alloy's cell was free to distort, so the mixing energy may be too low, and the departure from Vegard's law may be the distortion's.", "Among measured and predicted phases the hull is of CdSe (P6_3mc) and PdSe (P4_2/m), and lies 19 meV per atom below those end members.", "Neither end member was found to have moments, and the cell was started with parallel spins on Pd. Another cell, which was started without spin, gave a mixing energy of 29.7 meV per atom, at x = 0.0625. No other start was tried, so a lower state may exist.", "The structure is the supercell's average, in CdSe's symmetry, and the atoms lie up to 0.66 Å from its sites. A learned potential took the relaxation's first steps, and DFT finished it.", "The formation energy is relative to hcp Cd, fcc Pd (ferromagnetic in r²SCAN+rVV10, unlike the real metal; the moments lower that metal by about 10 meV per Pd atom) and trigonal Se."]}, "run_times": {"this_property": ["r²SCAN+rVV10 single point, 2 runs (4 atoms): 6 s (486 k-points) and 10 s (108 k-points, spin-polarised) on 4 vCPUs (AMD EPYC).", "r²SCAN+rVV10 relaxation (4 atoms, 108 k-points, 5 steps): 6 s on 4 vCPUs (AMD EPYC 9R45).", "r²SCAN+rVV10 single point with band energies, 2 runs (4 atoms, 108 k-points): 7 s (bands at 3 k-points) and 12 s (bands at 64 k-points) on 4 vCPUs (Intel Xeon).", "The learned potential PET-MAD, first guess at the structure, which DFT may not use (4 atoms): 11 s on 4 vCPUs (AMD EPYC).", "r²SCAN+rVV10 single point, 9 runs: from 9 s (4 atoms, 600 k-points, light settings) to 20 s (8 atoms, 300 k-points, spin-polarised, light settings) on 4 vCPUs (Intel Xeon), summing to 1.9 min.", "r²SCAN+rVV10 single point, 4 runs: from 4 s (8 atoms, 250 k-points, spin-polarised, light settings) to 5.2 min (64 atoms, 4×4×4 k-mesh, spin-polarised) on 16 vCPUs, summing to 10 min.", "r²SCAN+rVV10 relaxation, 5 runs: from 6 s (4 atoms, 600 k-points, spin-polarised, 7 steps) to 17 min (64 atoms, 3×3×3 k-mesh, spin-polarised, 6 steps) on 16 vCPUs, summing to 23 min.", "r²SCAN+rVV10 relaxation, 3 runs (4 atoms): from 8 s (256 k-points, 3 steps) to 45 s (196 k-points, spin-polarised, 11 steps) on 4 vCPUs (Intel Xeon), summing to 83 s.", "r²SCAN+rVV10 single point with band energies (4 atoms, 726 k-points, bands at 199 k-points): 25 s on 4 vCPUs (Intel Xeon).", "r²SCAN+rVV10 single point with band energies, 3 runs (64 atoms, 4×4×4 k-mesh, spin-polarised): from 7.6 min (bands at 36 k-points) to 23 min (bands at 38 k-points) on 16 vCPUs, summing to 50 min.", "The learned potential PET-OMat, relaxations of the shaken end members, with the choice of their supercell (64 atoms): 96 s on 4 vCPUs (AMD EPYC).", "icet and the learned potential PET-OMat, search for a special quasirandom structure, and its relaxation to start DFT from (64 atoms): 60 s on 4 vCPUs (AMD EPYC).", "HSE06 single point with band energies (64 atoms, 4 k-points, bands at 2 k-points, spin-polarised): 11 min on 32 vCPUs (Intel Xeon).", "PBEsol+U single point (64 atoms, 2 k-points, spin-polarised): 19 s on 16 vCPUs (AMD EPYC).", "HSE06 single point, with its SCF unconverged, 2 runs (64 atoms, 4 k-points, spin-polarised): 39 to 78 min each on 32 vCPUs (Intel Xeon).", "Together these used 91 vCPU-hours.", "Its runs, timed or not, include those on its pure end members."]}}